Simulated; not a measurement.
{"formula": "Pd4Al", "space_group": "P2_13", "property": "relaxed structure and formation energy", "method": {"name": "r²SCAN", "program": "dft", "known_error": "On alloys and other crystals with few anions or none in our tests, it missed measured formation enthalpies by 0.05 eV per atom and volumes by 1.5% on average. Its competing phases and elements may have used any of our builds. Put on one zero, their energies agreed within 0.13 meV per atom in nine of ten, but about one magnetic run in fifty ended in another state."}, "notes": ["A learned potential took the relaxation's first steps, and DFT finished it. No distortion of lower symmetry was looked for, except any that an order of spins or orbitals brings, so the crystal may be unstable against one.", "The hull is built from a list of measured and predicted phases of these elements, in the same method. Most of those were relaxed by a learned potential and then loosely by DFT, which in a few left the potential's cell as it was.", "In our tests the cohesive energies of 22 transition metals missed by 0.4 eV per atom on average, and a compound carries its elements' errors in proportion.", "The states at the Fermi level are averaged over about 0.1 eV.", "A label such as Pd1 counts that element's sites, in the structure's order.", "The formation energy is relative to fcc Pd (ferromagnetic in r²SCAN, unlike the real metal; the moments lower that metal by about 10 meV per Pd atom) and fcc Al.", "Our list of phases has no other structure of this formula, so none was compared."], "values": {"formation_energy_eV_per_atom": -0.52, "energy_above_hull_meV_per_atom": 18, "cohesive_energy_eV_per_atom": 4.52, "band_gap_eV": 0.0, "states_at_fermi_level_per_eV_per_atom": 0.4, "unenhanced_sommerfeld_coefficient_mJ_per_K2_per_mol_of_atoms": 0.95, "density_g_per_cm3": 10.22, "volume_Å3_per_atom": 14.71, "magnetic_order": "none", "dimensions_of_bonding": 3, "is_polar": false, "nearest_neighbours_Å": {"Pd–Al": 2.5}, "neighbours": {"Pd1": "3 Al at 2.50 Å and 9 Pd (3 at 2.74, 3 at 2.78 and 3 at 2.80 Å) [icosahedron]", "Pd2": "3 Al (1 at 2.64, 1 at 2.79 and 1 at 2.86 Å) and 9 Pd at 2.74 to 2.81 Å", "Al": "12 Pd at 2.50 to 2.86 Å [distorted icosahedron]"}, "lowest_mixture_of_other_formulas": [{"formula": "Pd5Al", "space_group": "Pnma", "share_of_atoms": 0.7, "formation_energy_eV_per_atom": -0.463, "structure_is_from": "the Materials Project"}, {"formula": "Pd13Al5", "space_group": "C2/m", "share_of_atoms": 0.3, "formation_energy_eV_per_atom": -0.714, "structure_is_by_analogy": true}], "energy_above_that_mixture_meV_per_atom": 18}, "structure": {"cell": {"a": 6.65}, "sites": [["Pd", "4a", 0.063, 0.063, 0.063], ["Pd", "12b", 0.0432, 0.8712, 0.6989], ["Al", "4a", 0.6899, 0.6899, 0.6899]], "relaxed_in": "r²SCAN", "before_relaxation": {"source": "a calculated one from the Open Quantum Materials Database", "space_group": "P2_13", "cell": {"a": 6.695}, "sites": [["Pd", "4a", 0.063, 0.063, 0.063], ["Pd", "12b", 0.0437, 0.8716, 0.6992], ["Al", "4a", 0.6904, 0.6904, 0.6904]]}}, "notes_on_the_results": {"notes": ["The relaxed crystal is itself among the listed phases, one from OQMD.", "No lower state came from starting with parallel spins."]}, "run_times": {"relaxation_and_ground_state": ["The learned potential PET-MAD, first guess at the structure, which DFT may not use (20 atoms): 10 s on 4 vCPUs (Intel Xeon).", "r²SCAN single point, 4 runs (20 atoms): from 15 s (108 k-points, light settings) to 42 s (108 k-points, spin-polarised, light settings) on 4 vCPUs (Intel Xeon), summing to 1.7 min.", "r²SCAN single point (20 atoms, 432 k-points): 8 s on 16 vCPUs (AMD EPYC).", "r²SCAN relaxation (20 atoms, 128 k-points, 5 steps): 44 s on 4 vCPUs (Intel Xeon Platinum 8488C).", "r²SCAN single point with band energies (20 atoms, 250 k-points, bands at 58 k-points): 1.9 min on 4 vCPUs (Intel Xeon Platinum 8488C).", "Together these used 20 vCPU-minutes."]}}